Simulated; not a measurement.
{"formula": "HfRhAu2", "space_group": "Cmcm", "property": "orbital make-up of the electronic states", "method": {"name": "r²SCAN, with Löwdin's projections of the states", "program": "our DFT code", "known_error": "In our tests on 61 crystals, our DFT code and VASP agreed within 0.05 eV on a centre and 1 point on a share nine times in ten, but another choice of orbitals often changes a share by 10 to 60% of itself, and typically moves a centre by 0.1 eV, or by 0.3 for an early metal's d and 0.7 for a metal's p."}, "notes": ["Our DFT code projects the states on free atoms' orbitals, made orthogonal by Löwdin's method, and our own script averages over energy, so counts and shares are approximate.", "A shell's centre is the mean energy of the middle 80% of its filled states, over all its element's atoms, and its marks are the means around their 10% and 90% points. Its count includes its share of the bonds, so a formally empty shell has one too.", "Energies are from the Fermi level, and states are counted down to −12 eV, or −17 for Hf 5d. A shell may have gaps between its marks, so its centre is a mean and needn't be a level. Weight in a distant band can pull a mark far out, and the centre too.", "Densities of states are of both spins, and are converged to about 5%, except beside narrow peaks and in dips. Those at the Fermi level are averaged over about 0.1 eV, so beside a steep edge they take in its tail.", "The rest of the states lies in shells that aren't named, such as most elements' outer s, or in no orbital, as between the atoms. Most metals' empty p shells aren't projected on, so their neighbours' counts and shares take in part of that weight.", "These states are calculated without spin–orbit coupling, which would split Au 5d and Hf 5d."], "caution": "The crystal's structure or ground state is in some doubt; see the notes after the results.", "structure": {"cell": {"a": 5.604, "b": 10.042, "c": 4.789}, "sites": [["Hf", "4c", 0, 0.1792, 0.25], ["Rh", "4c", 0, 0.6734, 0.25], ["Au", "8g", 0.25, 0.9227, 0.25]], "relaxed_in": "r²SCAN", "starting_structure": "a calculated one from the Alexandria database"}, "values": {"filled_shells": {"Hf 5d": {"electrons_per_atom": 3.0, "centre_eV": -3.55, "lower_mark_eV": -6.9, "upper_mark_eV": -0.7}, "Rh 4d": {"electrons_per_atom": 8.4, "centre_eV": -2.57, "lower_mark_eV": -5.3, "upper_mark_eV": -1.3}, "Au 5d": {"electrons_per_atom": 9.6, "centre_eV": -5.49, "lower_mark_eV": -7.0, "upper_mark_eV": -3.2}}, "states_at_the_fermi_level_per_eV_per_atom": 0.42, "mean_states_per_eV_per_atom_in_ranges_from_the_fermi_level": {"−1.5 to 0 eV": 0.45, "−0.3 to 0 eV": 0.37, "0 to 0.3 eV": 0.46, "0 to 1.5 eV": 0.6}, "shares_at_the_fermi_level_percent": {"Hf 5d": 41, "Rh 4d": 18, "Au 5d": 11, "the rest": 30}, "states_at_the_fermi_level_per_eV_per_atom_of_its_element": {"Hf 5d": 0.68, "Rh 4d": 0.29, "Au 5d": 0.091}}, "ground_state": {"method": "r²SCAN", "program": "our DFT code", "energy_above_hull_meV_per_atom": 27, "magnetic_order": "none"}, "notes_on_the_results": {"notes": ["Within 1.5 eV of the Fermi level the density of states, per eV and atom and averaged over about 0.1 eV, is highest (0.97) at the lower end of that range. Within 1.5 eV of the Fermi level it is lowest (0.26) at −0.45 eV.", "The remaining notes are on the crystal's structure and ground state.", "The crystal lies 27 meV per atom above another structure of this formula, one from Alexandria in space group P4/nmm."]}, "run_times": {"this_property": ["Our DFT code, r²SCAN single point with density of states (8 atoms, 392 k-points, 14×14×14 k-mesh for the density of states): 46 s on 16 vCPUs (Intel Xeon)."]}}